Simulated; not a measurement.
{"formula": "Mg", "space_group": "P6_3/mmc", "property": "the optical frequencies, with the atoms that move in each", "method": {"name": "lattice dynamics at Γ, starting from the crystal as relaxed in RPBE", "program": "our DFT code", "run_in": "RPBE", "as_run": ["Our DFT code calculated the vibrations at Γ by perturbation theory in RPBE, for the relaxed crystal."], "in_general": "The harmonic frequencies at the zone centre of the primitive cell are calculated in the ground state's own method and magnetic order, for a metal or an insulator. They leave out the longitudinal shift, anharmonicity and the rest of the zone, so they can't show that a crystal is stable. Against 15 or more crystals' measurements, r²SCAN's and HSE06's highest frequency was typically 2 or 3% off, more if soft. Our DFT code gives the force constants, or VASP the forces on displaced atoms, from which our own scripts take them. The scripts impose the crystal's symmetry and the acoustic sum rule, and find the modes."}, "notes": ["Our DFT code calculated the vibrations at Γ by perturbation theory in RPBE, for the relaxed crystal."], "values": {"lowest_optical_vibration_at_Γ_in_cm⁻¹": 123, "highest_vibration_at_Γ_without_the_longitudinal_shift_in_cm⁻¹": 243}, "structure": {"cell": {"a": 3.23, "c": 5.247}, "sites": [["Mg", "2c", "1/3", "2/3", 0.25]], "relaxed_in": "RPBE", "starting_structure": "a measured one from the Crystallography Open Database"}, "notes_on_the_results": {"notes": ["Optical vibrations at Γ in cm⁻¹: 123 (×2), 243.", "The root mean square of all the frequencies at Γ, with the three acoustic ones as zero, is 122 cm⁻¹."]}, "run_times": {"this_calculation": ["Our DFT code, RPBE DFPT Γ-point phonons with their ground state (2 atoms, 5,200 k-points): 8 s on 16 vCPUs (AMD EPYC)."]}}